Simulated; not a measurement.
{"series": "Cu(vtms)* → Cu* + vtms* (vtms is vinyltrimethylsilane, SiC5H12), on the clean faces of conductors", "what_changes": "the face", "about": "These values are gathered from the members' own records, and the series may have further members that aren't given here. A pair of members is compared in the methods that have both. The methods disagree on it if two put it in opposite orders, each by more than any stated margin, and it's otherwise too close to tell if one is within that margin. Signs are counted likewise. A percentage is null where the mean size is within the margin. Agreement between methods doesn't show that they're right.", "quantities": [{"quantity": "the reaction's energy, in eV", "methods_and_checks": ["Plane-wave PAW DFT. rev-vdW-DF2 made the structures and vibrations, from starts that learned potentials proposed, and r²SCAN+rVV10, optB88-vdW and RPBE are single points on those structures. optB88-vdW is close kin to rev-vdW-DF2, so their agreement shows little, and RPBE has no dispersion, so it binds large fragments too weakly. A star marks what is adsorbed. Each fragment is alone in its cell on a clean face, where a film that grows is crowded and rough. Energies are electronic, with no zero-point energy unless they say so. Against 9 binding energies of H, O and small molecules on Ru, Rh and Ir, derived from measurements, the mean absolute error was 0.33 eV (29% of the mean size) in rev-vdW-DF2, 0.49 (43%) in r²SCAN+rVV10, 0.33 (29%) in optB88-vdW and 0.29 (25%) in RPBE. In rev-vdW-DF2, all of them were too strong. RPBE's error is mostly that of NH₃ and two alkanes, which it binds too weakly or not at all. In rev-vdW-DF2, 7 differences between them of over 0.2 eV (0.61 on average) were 25% off, and 100% had the right sign. So rev-vdW-DF2 missed our pass mark (0.2 eV and 25%, with differences under 50% off and 85% right in sign). Trends between faces are barely tested. No measured case had a halogen, a precursor or a large ligand, or was on Mo or a compound. In all 26 whole reactions that were checked against tabulated enthalpies (of metal halides, carbonyls and RuO₄), all four methods put the way from the gaseous precursor to the film too far uphill, by a mean 1.6 to 1.9 eV a molecule (47% to 57% of the mean size). Their spread doesn't show this error, and how it's shared among the steps is unknown."], "members": [{"member": "Cu(111)", "note": "vtms* is taken as it lands from the gas, with no full bond from its Si to the slab. A form with one may be much lower, and may be the one in which it lands on another face.", "rev-vdW-DF2": 0.73, "r²SCAN+rVV10": 0.72, "optB88-vdW": 0.73, "RPBE": 1.13}, {"member": "η₂-CuAl(001)", "note": "vtms* is taken as it lands from the gas, with no full bond from its Si to the slab. A form with one may be much lower, and may be the one in which it lands on another face.", "rev-vdW-DF2": -0.12, "r²SCAN+rVV10": 0.25, "optB88-vdW": -0.27, "RPBE": -0.1}, {"member": "θ-CuAl₂(001)", "note": "vtms* is taken as it lands from the gas, with no full bond from its Si to the slab. A form with one may be much lower, and may be the one in which it lands on another face. Cu* moves distant atoms of the slab by up to 0.63 Å, so its energy may include a change of the face itself.", "rev-vdW-DF2": -0.2, "r²SCAN+rVV10": -0.37, "optB88-vdW": -0.3, "RPBE": -0.02}, {"member": "θ-CuAl₂(101)", "note": "vtms* is taken as it lands from the gas, with no full bond from its Si to the slab. A form with one may be much lower, and may be the one in which it lands on another face.", "rev-vdW-DF2": -0.04, "r²SCAN+rVV10": 0.06, "optB88-vdW": -0.13, "RPBE": 0.0}], "agreement": {"margin": 0.05, "all methods but RPBE": {"on_each_member's_sign": {"agree": 2, "disagree": 2}, "on_each_pair's_order": {"agree": 4, "disagree": 1, "too_close_to_tell": 1}}, "all methods": {"on_each_member's_sign": {"agree": 1, "disagree": 2, "too_close_to_tell": 1}, "on_each_pair's_order": {"agree": 3, "disagree": 2, "too_close_to_tell": 1}}, "r²SCAN+rVV10 against rev-vdW-DF2": {"on_each_member's_sign": {"agree": 2, "disagree": 1, "too_close_to_tell": 1}, "on_each_pair's_order": {"agree": 5, "disagree": 1}, "mean_difference": 0.0725, "mean_absolute_difference_as_percent_of_the_mean_size": 59.6, "mean_absolute_difference_in_changes_between_members_as_percent_of_their_mean_size": 60.3}, "optB88-vdW against rev-vdW-DF2": {"on_each_member's_sign": {"agree": 3, "disagree": 0, "too_close_to_tell": 1}, "on_each_pair's_order": {"agree": 5, "disagree": 0, "too_close_to_tell": 1}, "mean_difference": -0.085, "mean_absolute_difference_as_percent_of_the_mean_size": 31.2, "mean_absolute_difference_in_changes_between_members_as_percent_of_their_mean_size": 16.0}, "RPBE against rev-vdW-DF2": {"on_each_member's_sign": {"agree": 2, "disagree": 0, "too_close_to_tell": 2}, "on_each_pair's_order": {"agree": 4, "disagree": 1, "too_close_to_tell": 1}, "mean_difference": 0.16, "mean_absolute_difference_as_percent_of_the_mean_size": 58.7, "mean_absolute_difference_in_changes_between_members_as_percent_of_their_mean_size": 44.6}}}, {"quantity": "the barrier, as the rise from the reactants to the highest of them, the top and the products, in eV", "methods_and_checks": ["Plane-wave PAW DFT. rev-vdW-DF2 made the structures and vibrations, from starts that learned potentials proposed, and r²SCAN+rVV10, optB88-vdW and RPBE are single points on those structures. optB88-vdW is close kin to rev-vdW-DF2, so their agreement shows little, and RPBE has no dispersion, so it binds large fragments too weakly. A star marks what is adsorbed. Each fragment is alone in its cell on a clean face, where a film that grows is crowded and rough. Energies are electronic, with no zero-point energy unless they say so. Against 15 barriers of small molecules on Ru, Rh, Ir and NiAl, derived from measurements (three are those of functionals that match molecular beams, one of them RPBE), the mean absolute error was 0.41 eV (46% of the mean size) in rev-vdW-DF2, 0.50 (55%) in r²SCAN+rVV10, 0.35 (39%) in optB88-vdW and 0.16 (18%) in RPBE. On average rev-vdW-DF2 put the 7 from the gas 0.56 eV (77%) too low, the 5 splittings on the surface 0.29 eV (31%) too low and the 3 recombinations 0.28 eV (22%) too high. In rev-vdW-DF2, 29 differences between them of over 0.2 eV (0.87 on average) were 58% off, and 86% had the right sign. So rev-vdW-DF2 missed our pass mark (0.2 eV and 25%, with differences under 50% off and 85% right in sign). RPBE met it. Trends between faces are barely tested. No measured case had a halogen, a precursor or a large ligand, or was on Mo or a silicide. In all 26 whole reactions that were checked against tabulated enthalpies (of metal halides, carbonyls and RuO₄), all four methods put the way from the gaseous precursor to the film too far uphill, by a mean 1.6 to 1.9 eV a molecule (47% to 57% of the mean size). Their spread doesn't show this error, and how it's shared among the steps is unknown."], "members": [{"member": "Cu(111)", "note": "The reactants are still whole on both sides of this saddle, so it only changes how they're bound. vtms* is taken as it lands from the gas, with no full bond from its Si to the slab. A form with one may be much lower, and may be the one in which it lands on another face.", "rev-vdW-DF2": 0.81, "r²SCAN+rVV10": 0.84, "optB88-vdW": 0.79, "RPBE": 1.13}, {"member": "η₂-CuAl(001)", "note": "vtms* is taken as it lands from the gas, with no full bond from its Si to the slab. A form with one may be much lower, and may be the one in which it lands on another face.", "rev-vdW-DF2": 0.42, "r²SCAN+rVV10": 0.52, "optB88-vdW": 0.36, "RPBE": 0.52}, {"member": "θ-CuAl₂(001)", "note": "vtms* is taken as it lands from the gas, with no full bond from its Si to the slab. A form with one may be much lower, and may be the one in which it lands on another face. Cu* moves distant atoms of the slab by up to 0.63 Å, so its energy may include a change of the face itself. On a rigid slab the saddle has no imaginary mode, so its lowest one is left out of the rates. The top moves an atom of the slab by 0.92 Å, so it doesn't simply lie on the face as that was cut.", "rev-vdW-DF2": 0.31, "r²SCAN+rVV10": 0.39, "optB88-vdW": 0.18, "RPBE": 0.56}, {"member": "θ-CuAl₂(101)", "note": "vtms* is taken as it lands from the gas, with no full bond from its Si to the slab. A form with one may be much lower, and may be the one in which it lands on another face. On a rigid slab the saddle has no imaginary mode, so its lowest one is left out of the rates.", "rev-vdW-DF2": 0.39, "r²SCAN+rVV10": 0.54, "optB88-vdW": 0.3, "RPBE": 0.48}], "agreement": {"margin": 0.05, "all methods but RPBE": {"on_each_member's_sign": {"agree": 4, "disagree": 0}, "on_each_pair's_order": {"agree": 5, "disagree": 0, "too_close_to_tell": 1}}, "all methods": {"on_each_member's_sign": {"agree": 4, "disagree": 0}, "on_each_pair's_order": {"agree": 3, "disagree": 1, "too_close_to_tell": 2}}, "r²SCAN+rVV10 against rev-vdW-DF2": {"on_each_member's_sign": {"agree": 4, "disagree": 0}, "on_each_pair's_order": {"agree": 5, "disagree": 0, "too_close_to_tell": 1}, "mean_difference": 0.09, "mean_absolute_difference_as_percent_of_the_mean_size": 18.7, "mean_absolute_difference_in_changes_between_members_as_percent_of_their_mean_size": 24.8}, "optB88-vdW against rev-vdW-DF2": {"on_each_member's_sign": {"agree": 4, "disagree": 0}, "on_each_pair's_order": {"agree": 5, "disagree": 0, "too_close_to_tell": 1}, "mean_difference": -0.075, "mean_absolute_difference_as_percent_of_the_mean_size": 15.5, "mean_absolute_difference_in_changes_between_members_as_percent_of_their_mean_size": 23.5}, "RPBE against rev-vdW-DF2": {"on_each_member's_sign": {"agree": 4, "disagree": 0}, "on_each_pair's_order": {"agree": 3, "disagree": 1, "too_close_to_tell": 2}, "mean_difference": 0.19, "mean_absolute_difference_as_percent_of_the_mean_size": 39.4, "mean_absolute_difference_in_changes_between_members_as_percent_of_their_mean_size": 54.9}}}]}